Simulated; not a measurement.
{"material": "Ru(0001) on TaN(11−20) (ε-TaN structure)", "family": "metal films on conducting carbides and nitrides", "design": {"metal": "Ru(0001)", "substrate": "epsilon-TaN(11-20)"}, "interface": "Ru(0001) on TaN(11−20) (ε-TaN structure)", "metal_structure": "hcp", "model": "A clean film on a clean face, at 0 K. It is strained to a common cell with at least six of its atoms to a layer, and never to a smaller one or a multiple of that, even where the two lattices match, so it usually meets the face at many different sites. The work of adhesion is the work to part them, or twice the metal's surface energy if that is less. The contact angle follows from it by the Young–Dupré equation.", "method": "r²SCAN+rVV10 with PAW at 450 eV, in the DFT code. The learned potential PET-MAD searched for the face's reconstruction and the film's placing, and DFT relaxed the lowest that it found, with the ceramic's lower half held and the film's outer layers rigid. There is no dipole correction. Each material's crystal and surface energy, and an insulator's band edges, were calculated once beforehand, and aren't among this design's timed runs.", "check_against_measurements": {"summary": "The work of adhesion was compared with published wetting, mostly read at second hand (Samsonov 1980, Xiao 1996, Nicholas 1998, Frage 2002, and others). Nearly all is of liquid drops, whose works were divided by 0.78, the median ratio of the liquids' measured tensions to the calculated surface energies. Only six pairs on these crystals were scored, too few for a verdict. Changes between Ag, Cu, Co and Ni on TiN were 0.89 J/m² off, against 1.68 for predicting none. The one change of substrate was 2.7 J/m² off, against a single doubtful angle for Co on ZrN, so the least change is supported only for a change of metal. On TiN and TiC, Ag, Cu, Co and Sn came out 0.5 to 1.2 J/m² too high. Pairs that reacted in the laboratory or were disputed were left out, though some are allowed here, such as Co on TiC. The angle was not scored, and the height is unchecked. Those six are all on the rock salt structure. Two that were found later, Cu on Mo₂C and Ag on Ti₂SnC, were missed by 0.1 and 0.2 J/m². The second was calculated to wet fully, so its value is just twice silver's surface energy. The other structures are unchecked, as are films of Sb, Bi and compounds.", "properties": {"work of adhesion": {"bar": "missed, with an error in a change of 1.30 J/m² where at most 0.45 was allowed, on 4 independent changes where 8 were needed", "least_change_taken_as_resolved": "1.5 J/m²"}}}, "work_of_adhesion_J_per_m2": 3.14, "work_to_part_J_per_m2": 3.14, "work_to_part_before_sides_relax_J_per_m2": 3.37, "work_to_part_by_PET_MAD_J_per_m2": 2.35, "given_back_as_sides_relax_J_per_m2": {"film": 0.15, "ceramic": 0.09}, "contact_angle_degrees": 92, "metal_surface_energy_J_per_m2": 3.24, "ceramic_surface_energy_mean_of_both_faces_J_per_m2": 2.79, "first_layer_above_highest_ceramic_atom_angstrom": 1.89, "first_layer_to_nearest_ceramic_atom": {"Ru–Ta": {"least_angstrom": 2.79, "mean_angstrom": 2.94, "film_atoms": 17, "film_atoms_near_the_least": 16, "near_means_within_angstrom": 0.35}, "Ru–N": {"least_angstrom": 2.07, "mean_angstrom": 2.28, "film_atoms": 17, "film_atoms_near_the_least": 14, "near_means_within_angstrom": 0.35}}, "in_the_top_angstrom_of_a_cell_of_the_bare_face": "3 N and 3 Ta", "area_angstrom2": 104.4, "film_principal_strains": [0.0134, -0.037], "angle_as_laid_between_film_shortest_in_plane_bond_and_face_shortest_repeat_degrees": 23.8, "k_mesh": [3, 3, 1], "crystals": ["TaN is indexed in P-62m, with a = 5.189 Å, c = 2.904 Å, as DFT relaxed it. It started from the Crystallography Open Database's entry 2106407, which PET-MAD relaxed first."], "structure_relaxed_by_PET_MAD": {"cell_angstrom": [[-8.988, 2.904, 0.0], [0.0, -11.617, 0.0], [0.0, 0.0, 28.532]], "elements": ["Ta", "Ta", "Ta", "Ta", "Ta", "Ta", "Ta", "Ta", "Ta", "Ta", "Ta", "Ta", "N", "N", "N", "N", "N", "N", "N", "N", "N", "N", "N", "N", "Ta", "Ta", "Ta", "Ta", "Ta", "Ta", "Ta", "Ta", "Ta", "Ta", "Ta", "Ta", "N", "N", "N", "N", "N", "N", "N", "N", "N", "N", "N", "N", "Ta", "Ta", "Ta", "Ta", "Ta", "Ta", "Ta", "Ta", "Ta", "Ta", "Ta", "Ta", "N", "N", "N", "N", "N", "N", "N", "N", "N", "N", "N", "N", "Ta", "Ta", "Ta", "Ta", "Ta", "Ta", "Ta", "Ta", "Ta", "Ta", "Ta", "Ta", "N", "N", "N", "N", "N", "N", "N", "N", "N", "N", "N", "N", "Ru", "Ru", "Ru", "Ru", "Ru", "Ru", "Ru", "Ru", "Ru", "Ru", "Ru", "Ru", "Ru", "Ru", "Ru", "Ru", "Ru", "Ru", "Ru", "Ru", "Ru", "Ru", "Ru", "Ru", "Ru", "Ru", "Ru", "Ru", "Ru", "Ru", "Ru", "Ru", "Ru", "Ru", "Ru", "Ru", "Ru", "Ru", "Ru", "Ru", "Ru", "Ru", "Ru", "Ru", "Ru", "Ru", "Ru", "Ru", "Ru", "Ru", "Ru", "Ru", "Ru", "Ru", "Ru", "Ru", "Ru", "Ru", "Ru", "Ru", "Ru", "Ru", "Ru", "Ru", "Ru", "Ru", "Ru", "Ru"], "positions_angstrom": [[-2.825, -7.261, 6.363], [-2.825, -4.356, 6.363], [-2.825, -1.452, 6.363], [-2.825, -10.165, 6.363], [-0.002, -8.712, 6.491], [-0.002, -5.808, 6.491], [-0.002, -2.904, 6.491], [-0.002, 0.0, 6.491], [-6.167, -7.261, 6.363], [-6.167, -4.357, 6.363], [-6.167, -1.453, 6.363], [-6.167, 1.452, 6.363], [-4.496, -8.713, 6.464], [-4.496, -5.809, 6.464], [-4.496, -2.904, 6.464], [-4.496, -0.0, 6.464], [-7.264, -8.713, 5.5], [-7.264, -5.809, 5.5], [-7.264, -2.905, 5.5], [-7.264, -0.0, 5.5], [-1.728, -8.713, 5.5], [-1.728, -5.808, 5.5], [-1.728, -2.904, 5.5], [-1.728, 0.0, 5.5], [-7.449, -7.261, 8.846], [-7.449, -4.357, 8.846], [-7.449, -1.452, 8.846], [-7.449, 1.452, 8.846], [-4.494, -8.713, 8.682], [-4.494, -5.809, 8.682], [-4.494, -2.904, 8.682], [-4.494, -0.0, 8.682], [-1.54, -7.261, 8.845], [-1.54, -4.357, 8.845], [-1.54, -1.453, 8.845], [-1.54, -10.165, 8.845], [-0.0, -8.713, 9.249], [-0.0, -5.809, 9.249], [-0.0, -2.905, 9.249], [-0.0, -0.0, 9.249], [-2.729, -8.713, 9.819], [-2.729, -5.808, 9.819], [-2.729, -2.904, 9.819], [-2.729, -0.0, 9.819], [-6.259, -8.713, 9.819], [-6.259, -5.808, 9.819], [-6.259, -2.904, 9.819], [-6.259, 0.0, 9.819], [-3.0, -7.262, 11.407], [-2.999, -4.352, 11.395], [-2.988, -1.451, 11.4], [-2.986, -10.163, 11.412], [-0.014, -8.717, 11.339], [-0.016, -5.803, 11.332], [-0.005, -2.909, 11.332], [-0.004, 0.004, 11.336], [-6.009, -7.261, 11.408], [-6.011, -4.355, 11.396], [-6.0, -1.453, 11.395], [-5.997, 1.454, 11.4], [-4.495, -8.715, 12.266], [-4.511, -5.811, 12.217], [-4.5, -2.906, 12.247], [-4.484, -0.0, 12.22], [-7.27, -8.72, 12.368], [-7.281, -5.804, 12.36], [-7.275, -2.91, 12.357], [-7.258, 0.008, 12.344], [-1.73, -8.706, 12.389], [-1.747, -5.817, 12.347], [-1.728, -2.891, 12.371], [-1.718, -0.008, 12.366], [-7.479, -7.261, 13.946], [-7.48, -4.338, 13.96], [-7.472, -1.448, 13.928], [-7.463, 1.438, 13.957], [-4.511, -7.26, 14.007], [-4.52, -4.35, 13.972], [-4.488, -1.453, 13.99], [-4.493, 1.444, 13.998], [-1.537, -7.242, 13.966], [-1.543, -4.352, 13.927], [-1.525, -1.46, 13.978], [-1.512, -10.163, 13.952], [0.02, -8.655, 14.585], [-0.071, -5.756, 14.527], [0.042, -2.94, 14.554], [-0.009, -0.057, 14.56], [-3.005, -8.711, 14.774], [-3.076, -5.753, 14.595], [-3.023, -2.919, 14.716], [-2.994, -0.045, 14.618], [-5.997, -8.754, 14.703], [-5.997, -5.76, 14.619], [-6.0, -2.875, 14.697], [-5.931, -0.048, 14.602], [-9.132, -9.449, 16.56], [-8.694, -5.058, 16.58], [-10.234, -7.18, 16.802], [-11.844, -9.307, 16.61], [-8.234, -0.315, 16.547], [-9.642, -2.597, 16.548], [-11.332, -4.857, 16.653], [-12.821, -6.932, 16.723], [-14.542, 2.466, 16.606], [-10.848, -0.194, 16.579], [-12.329, -2.458, 16.611], [-13.972, -4.61, 16.791], [-15.434, -6.716, 16.592], [-13.429, -0.049, 16.545], [-15.007, -2.293, 16.613], [-7.61, -7.341, 16.805], [-7.014, -2.719, 16.584], [-8.989, -8.07, 18.798], [-8.449, -3.415, 18.706], [-10.029, -5.603, 18.764], [-11.639, -7.89, 18.772], [-7.919, -10.427, 18.679], [-9.514, -1.034, 18.668], [-11.075, -3.239, 18.709], [-12.679, -5.455, 18.816], [-14.271, -7.693, 18.707], [-10.551, 1.363, 18.686], [-12.16, -0.849, 18.674], [-13.725, -3.045, 18.737], [-15.344, -5.324, 18.817], [-13.211, 1.536, 18.699], [-14.795, -0.672, 18.702], [-7.39, -5.768, 18.744], [-6.876, -1.189, 18.688], [-9.176, -9.558, 20.904], [-8.648, -4.946, 20.904], [-10.234, -7.167, 20.904], [-11.82, -9.388, 20.904], [-8.119, -0.333, 20.904], [-9.705, -2.554, 20.904], [-11.291, -4.775, 20.904], [-12.877, -6.996, 20.904], [-14.463, 2.4, 20.904], [-10.762, -0.162, 20.904], [-12.348, -2.383, 20.904], [-13.934, -4.604, 20.904], [-15.52, -6.825, 20.904], [-13.406, 0.008, 20.904], [-14.992, -2.212, 20.904], [-7.59, -7.338, 20.904], [-7.062, -2.725, 20.904], [-9.0, -8.021, 23.032], [-8.471, -3.408, 23.032], [-10.058, -5.629, 23.032], [-11.644, -7.85, 23.032], [-7.943, -10.413, 23.032], [-9.529, -1.017, 23.032], [-11.115, -3.238, 23.032], [-12.701, -5.458, 23.032], [-14.287, -7.679, 23.032], [-10.586, 1.375, 23.032], [-12.172, -0.846, 23.032], [-13.758, -3.067, 23.032], [-15.344, -5.288, 23.032], [-13.23, 1.546, 23.032], [-14.816, -0.675, 23.032], [-7.414, -5.8, 23.032], [-6.885, -1.187, 23.032]]}, "structure_relaxed_by_DFT": {"cell_angstrom": [[-8.988, 2.904, 0.0], [0.0, -11.617, 0.0], [0.0, 0.0, 28.532]], "elements": ["Ta", "Ta", "Ta", "Ta", "Ta", "Ta", "Ta", "Ta", "Ta", "Ta", "Ta", "Ta", "N", "N", "N", "N", "N", "N", "N", "N", "N", "N", "N", "N", "Ta", "Ta", "Ta", "Ta", "Ta", "Ta", "Ta", "Ta", "Ta", "Ta", "Ta", "Ta", "N", "N", "N", "N", "N", "N", "N", "N", "N", "N", "N", "N", "Ta", "Ta", "Ta", "Ta", "Ta", "Ta", "Ta", "Ta", "Ta", "Ta", "Ta", "Ta", "N", "N", "N", "N", "N", "N", "N", "N", "N", "N", "N", "N", "Ta", "Ta", "Ta", "Ta", "Ta", "Ta", "Ta", "Ta", "Ta", "Ta", "Ta", "Ta", "N", "N", "N", "N", "N", "N", "N", "N", "N", "N", "N", "N", "Ru", "Ru", "Ru", "Ru", "Ru", "Ru", "Ru", "Ru", "Ru", "Ru", "Ru", "Ru", "Ru", "Ru", "Ru", "Ru", "Ru", "Ru", "Ru", "Ru", "Ru", "Ru", "Ru", "Ru", "Ru", "Ru", "Ru", "Ru", "Ru", "Ru", "Ru", "Ru", "Ru", "Ru", "Ru", "Ru", "Ru", "Ru", "Ru", "Ru", "Ru", "Ru", "Ru", "Ru", "Ru", "Ru", "Ru", "Ru", "Ru", "Ru", "Ru", "Ru", "Ru", "Ru", "Ru", "Ru", "Ru", "Ru", "Ru", "Ru", "Ru", "Ru", "Ru", "Ru", "Ru", "Ru", "Ru", "Ru"], "positions_angstrom": [[-2.825, -7.261, 6.363], [-2.825, -4.356, 6.363], [-2.825, -1.452, 6.363], [-2.825, -10.165, 6.363], [-0.002, -8.712, 6.491], [-0.002, -5.808, 6.491], [-0.002, -2.904, 6.491], [-0.002, 0.0, 6.491], [-6.167, -7.261, 6.363], [-6.167, -4.357, 6.363], [-6.167, -1.453, 6.363], [-6.167, 1.452, 6.363], [-4.496, -8.713, 6.464], [-4.496, -5.809, 6.464], [-4.496, -2.904, 6.464], [-4.496, -0.0, 6.464], [-7.264, -8.713, 5.5], [-7.264, -5.809, 5.5], [-7.264, -2.905, 5.5], [-7.264, -0.0, 5.5], [-1.728, -8.713, 5.5], [-1.728, -5.808, 5.5], [-1.728, -2.904, 5.5], [-1.728, 0.0, 5.5], [-7.449, -7.261, 8.846], [-7.449, -4.357, 8.846], [-7.449, -1.452, 8.846], [-7.449, 1.452, 8.846], [-4.494, -8.713, 8.682], [-4.494, -5.809, 8.682], [-4.494, -2.904, 8.682], [-4.494, -0.0, 8.682], [-1.54, -7.261, 8.845], [-1.54, -4.357, 8.845], [-1.54, -1.453, 8.845], [-1.54, -10.165, 8.845], [-0.0, -8.713, 9.249], [-0.0, -5.809, 9.249], [-0.0, -2.905, 9.249], [-0.0, -0.0, 9.249], [-2.729, -8.713, 9.819], [-2.729, -5.808, 9.819], [-2.729, -2.904, 9.819], [-2.729, 0.0, 9.819], [-6.259, -8.713, 9.819], [-6.259, -5.808, 9.819], [-6.259, -2.904, 9.819], [-6.259, 0.0, 9.819], [-3.002, -7.262, 11.406], [-3.002, -4.355, 11.389], [-2.989, -1.45, 11.394], [-2.99, -10.162, 11.411], [-0.005, -8.713, 11.337], [-0.0, -5.805, 11.326], [0.004, -2.906, 11.326], [0.007, 0.002, 11.333], [-5.994, -7.262, 11.412], [-5.993, -4.356, 11.393], [-5.98, -1.451, 11.388], [-5.983, 1.455, 11.401], [-4.492, -8.712, 12.243], [-4.504, -5.809, 12.197], [-4.491, -2.902, 12.217], [-4.48, 0.002, 12.2], [-7.248, -8.717, 12.367], [-7.257, -5.803, 12.35], [-7.247, -2.904, 12.344], [-7.237, 0.005, 12.338], [-1.737, -8.706, 12.375], [-1.748, -5.811, 12.335], [-1.734, -2.898, 12.349], [-1.726, -0.002, 12.35], [-7.475, -7.256, 13.966], [-7.47, -4.346, 13.934], [-7.453, -1.446, 13.908], [-7.462, 1.44, 13.942], [-4.495, -7.245, 13.993], [-4.504, -4.349, 13.943], [-4.476, -1.452, 13.949], [-4.494, 1.435, 13.984], [-1.521, -7.241, 13.952], [-1.528, -4.354, 13.909], [-1.512, -1.455, 13.94], [-1.508, -10.167, 13.964], [0.016, -8.644, 14.542], [-0.051, -5.761, 14.493], [0.057, -2.942, 14.52], [-0.004, -0.063, 14.53], [-3.003, -8.7, 14.714], [-3.047, -5.747, 14.566], [-2.993, -2.916, 14.674], [-2.984, -0.059, 14.597], [-5.986, -8.746, 14.678], [-5.993, -5.746, 14.595], [-5.999, -2.881, 14.662], [-5.931, -0.055, 14.582], [-9.13, -9.463, 16.543], [-8.686, -5.051, 16.563], [-10.23, -7.184, 16.746], [-11.839, -9.325, 16.589], [-8.243, -0.324, 16.536], [-9.64, -2.596, 16.52], [-11.335, -4.853, 16.615], [-12.797, -6.927, 16.666], [-14.545, 2.443, 16.589], [-10.863, -0.2, 16.562], [-12.322, -2.458, 16.575], [-13.988, -4.632, 16.719], [-15.442, -6.739, 16.578], [-13.428, -0.04, 16.53], [-15.003, -2.289, 16.595], [-7.598, -7.343, 16.757], [-7.012, -2.72, 16.555], [-8.984, -8.053, 18.772], [-8.444, -3.416, 18.674], [-10.032, -5.618, 18.728], [-11.627, -7.88, 18.741], [-7.916, -10.431, 18.673], [-9.521, -1.033, 18.659], [-11.077, -3.241, 18.684], [-12.683, -5.462, 18.762], [-14.262, -7.696, 18.688], [-10.557, 1.354, 18.678], [-12.162, -0.853, 18.664], [-13.727, -3.063, 18.698], [-15.338, -5.322, 18.785], [-13.222, 1.521, 18.685], [-14.793, -0.674, 18.681], [-7.39, -5.788, 18.723], [-6.888, -1.197, 18.679], [-9.174, -9.565, 20.836], [-8.645, -4.953, 20.836], [-10.231, -7.174, 20.836], [-11.817, -9.394, 20.836], [-8.117, -0.34, 20.836], [-9.703, -2.561, 20.836], [-11.289, -4.782, 20.836], [-12.875, -7.003, 20.836], [-14.461, 2.393, 20.836], [-10.76, -0.169, 20.836], [-12.346, -2.39, 20.836], [-13.932, -4.611, 20.836], [-15.518, -6.832, 20.836], [-13.404, 0.002, 20.836], [-14.99, -2.219, 20.836], [-7.588, -7.344, 20.836], [-7.059, -2.732, 20.836], [-8.998, -8.028, 22.964], [-8.469, -3.415, 22.964], [-10.055, -5.636, 22.964], [-11.641, -7.857, 22.964], [-7.94, -10.42, 22.964], [-9.526, -1.024, 22.964], [-11.112, -3.244, 22.964], [-12.699, -5.465, 22.964], [-14.285, -7.686, 22.964], [-10.584, 1.368, 22.964], [-12.17, -0.853, 22.964], [-13.756, -3.074, 22.964], [-15.342, -5.294, 22.964], [-13.227, 1.539, 22.964], [-14.813, -0.682, 22.964], [-7.412, -5.807, 22.964], [-6.883, -1.194, 22.964]]}, "run_times": ["search of a film's placings with PET-MAD (164 atoms): 96 s on 16 vCPUs (AMD EPYC).", "r²SCAN+rVV10 relaxation of a slab, 5 runs (68 to 164 atoms): 158 to 657 s each on 16 vCPUs (AMD EPYC, Intel Xeon)."]}